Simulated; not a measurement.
{"formula": "SrPuO4", "space_group": "C2/m", "property": "magnetic ground state among collinear orders", "method": {"name": "r²SCAN+U (U = 1 eV on Pu)", "program": "dft", "known_error": "Our tests don't give its error for the magnetic order of a compound of Np or Pu, and it can choose the wrong order, or give one to a crystal that really has none."}, "notes": ["The moments are spins alone, and a site's is that within a sphere whose radius is about 0.4 of its atom's shortest bond.", "A label such as O1 counts that element's sites, in the structure's order.", "The values with spin–orbit coupling rest on a further run, with no atom moved and the spins started along c. All the others leave it out.", "The moments on plutonium are the spins alone, without the orbital moment, which opposes the spin and is usually as large or larger. The real moments on plutonium, and their order, may be quite different, or they may vanish."], "caution": "Some of these results are doubtful; see the notes after them.", "structure": {"cell": {"a": 7.056, "b": 3.838, "c": 6.482, "beta": 111.06}, "sites": [["Sr", "2a", 0, 0, 0], ["Pu", "2d", 0, 0.5, 0.5], ["O", "4i", 0.1385, 0, 0.4266], ["O", "4i", 0.3854, 0, 0.1789]], "relaxed_in": "r²SCAN+U (U = 1 eV on Pu)", "starting_structure": "a calculated one from the Materials Project"}, "values": {"magnetic_order": "ferromagnetic", "kind_of_order_is_decided_in_this_method": false, "net_moment_μB_per_formula_unit": 2.0, "magnetisation_T": 0.28, "site_moments_μB": {"Pu": 2.08, "O1": -0.14, "O2": -0.13}, "with_spin_orbit": {"sizes_of_spin_moments_μB": {"Pu": 1.91}, "net_spin_moment_μB_per_formula_unit": 1.94}, "without_it_on_the_same_k_points": {"sizes_of_spin_moments_μB": {"Pu": 2.08}, "net_spin_moment_μB_per_formula_unit": 2.0}, "list_of_orders": [{"order": "parallel spins", "energy_meV_per_magnetic_atom": 0}, {"order": "spins opposed in none of the Pu–Pu pairs at 3.84 Å, none at 4.02 Å, all at 6.46 Å and all at 6.48 Å", "energy_meV_per_magnetic_atom": 0.1}, {"order": "spins opposed in none of the Pu–Pu pairs at 3.84 Å, half at 4.02 Å, all at 6.46 Å and half at 6.48 Å", "energy_meV_per_magnetic_atom": 12.6}, {"order": "spins opposed in none of the Pu–Pu pairs at 3.84 Å, all at 4.02 Å, all at 6.46 Å and none at 6.48 Å", "energy_meV_per_magnetic_atom": 22}, {"order": "spins opposed in all of the Pu–Pu pairs at 3.84 Å, half at 4.02 Å, half at 6.46 Å and all at 6.48 Å", "energy_meV_per_magnetic_atom": 23}]}, "ground_state": {"method": "r²SCAN+U", "program": "dft", "energy_above_hull_meV_per_atom": 69}, "notes_on_the_results": {"notes": ["By their coarse meshes of k-points, the list's energies can be several meV off.", "The crystal's relaxation began in space group R-3m with 6 atoms in the primitive cell, and didn't keep that symmetry.", "The crystal lies 69 meV per atom above another structure of this formula, one built by analogy with a form of BaNpO₄, in space group Pbcm.", "The magnetic order is undecided, since the lowest states are too close to rank with confidence. One of them has opposed spins and no net moment, and the values are for another.", "This is the lowest state found from nine collinear starts. The list's distances and energies, per Pu, are from rougher runs with fewer k-points, on the structure relaxed from parallel spins. With the full k-points, and relaxed only where that promised a gain, the best other state lies within 0.1 meV per Pu of it. The gap depends on the order: in r²SCAN+U and on the same k-points, another state, with opposed spins and no net moment, has a gap that is 0.21 eV wider. The list leaves out further states, from +23 up.", "The electrons with a U may settle in several states, and this is the lowest that a search found in this cell. The orbitals with a U have less symmetry than the starting structure, and the atoms were free to follow. An order of f orbitals can distort a crystal far more here than it really does."]}}